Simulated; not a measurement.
{"series": "Ru(EtCp)2* → Ru(EtCp)* + (EtCp)* (EtCp is ethylcyclopentadienyl, C7H9) on Ru(0001)", "what_changes": "the layer that covers the face", "about": "These values are gathered from the members' own records, and the series may have further members that aren't given here. A pair of members is compared in the methods that have both. The methods disagree on it if two put it in opposite orders, each by more than any stated margin, and it's otherwise too close to tell if one is within that margin. Signs are counted likewise. A percentage is null where the mean size is within the margin. Agreement between methods doesn't show that they're right.", "quantities": [{"quantity": "the top above the free molecule, in eV", "methods_and_checks": ["Plane-wave PAW DFT. rev-vdW-DF2 made the structures and vibrations, from starts that learned potentials proposed, and r²SCAN+rVV10, optB88-vdW and RPBE are single points on those structures. optB88-vdW is close kin to rev-vdW-DF2, so their agreement shows little. RPBE has no dispersion, so it binds large fragments too weakly, to the slab and to each other. A star marks what is adsorbed. Energies are electronic, with no zero-point energy unless they say so. PET-MAD ran with D3 dispersion. A covered cell keeps its whole layer, and no barrier to getting through that is counted. Against 15 barriers of small molecules on Ru, Rh, Ir and NiAl, derived from measurements (three are those of functionals that match molecular beams, one of them RPBE), the mean absolute error was 0.41 eV (46% of the mean size) in rev-vdW-DF2, 0.50 (55%) in r²SCAN+rVV10, 0.35 (39%) in optB88-vdW and 0.16 (18%) in RPBE. On average rev-vdW-DF2 put the 7 from the gas 0.56 eV (77%) too low, the 5 splittings on the surface 0.29 eV (31%) too low and the 3 recombinations 0.28 eV (22%) too high. In rev-vdW-DF2, 29 differences between them of over 0.2 eV (0.87 on average) were 58% off, and 86% had the right sign. So rev-vdW-DF2 missed our pass mark (0.2 eV and 25%, with differences under 50% off and 85% right in sign). RPBE met it. Trends between faces are barely tested. No measured case had a halogen, a precursor or a large ligand, or was on Mo or a silicide. That check is of clean faces. Among spectators only two values were checked, water's binding among O on Ru and CO's barrier to burning among O on Rh (with 0.44 of a layer, against the measured 0.5), and the mean absolute error was 0.18 eV (20% of the mean size) in rev-vdW-DF2, 0.33 (37%) in r²SCAN+rVV10, 0.18 (21%) in optB88-vdW and 0.27 (30%) in RPBE. These are too few for a pass."], "members": [{"member": "none", "note": "The saddle's mode hardly changes the reacting Ru–C distance, so it's mainly another motion, such as a turn, a slide or an approach to the slab.", "rev-vdW-DF2": -0.2, "r²SCAN+rVV10": -0.58, "optB88-vdW": -0.15, "RPBE": 2.18}, {"member": "(EtCp)*, 1 in the cell, or 0.6 a nm² (EtCp is ethylcyclopentadienyl, C7H9)", "note": "The reactants are still whole on both sides of this saddle, so it only changes how they're bound. Its own record lists doubts.", "rev-vdW-DF2": 0.09, "r²SCAN+rVV10": -0.22, "optB88-vdW": 0.05, "RPBE": 2.59}, {"member": "(EtCp)*, 2 in the cell, or 1.3 a nm² (EtCp is ethylcyclopentadienyl, C7H9)", "note": "The reactants are still whole on both sides of this saddle, so it only changes how they're bound. ", "rev-vdW-DF2": 0.33, "r²SCAN+rVV10": 0.11, "optB88-vdW": 0.22, "RPBE": 2.64}, {"member": "CO*, 6 in the cell, or 3.8 a nm²", "note": "The saddle's mode hardly changes the reacting Ru–C distance, so it's mainly another motion, such as a turn, a slide or an approach to the slab. Its own record lists doubts.", "rev-vdW-DF2": -0.51, "r²SCAN+rVV10": -0.89, "optB88-vdW": -0.55, "RPBE": 2.18}, {"member": "CO*, 12 in the cell, or 7.5 a nm²", "note": "The reactants are still whole on both sides of this saddle, so it only changes how they're bound. Its own record lists doubts.", "rev-vdW-DF2": -0.68, "r²SCAN+rVV10": -0.96, "optB88-vdW": -0.53, "RPBE": 3.08}, {"member": "O*, 12 in the cell, or 7.5 a nm²", "note": "The reactants are still whole on both sides of this saddle, so it only changes how they're bound.", "rev-vdW-DF2": 0.44, "r²SCAN+rVV10": 0.2, "optB88-vdW": 0.18, "RPBE": 2.49}, {"member": "H*, 16 in the cell, or 10.1 a nm²", "note": "The reactants are still whole on both sides of this saddle, so it only changes how they're bound. Its own record lists doubts.", "rev-vdW-DF2": 0.24, "r²SCAN+rVV10": -0.06, "optB88-vdW": 0.25, "RPBE": 2.62}], "agreement": {"margin": 0.05, "all methods but RPBE": {"on_each_member's_sign": {"agree": 5, "disagree": 2}, "on_each_pair's_order": {"agree": 17, "disagree": 1, "too_close_to_tell": 3}}, "all methods": {"on_each_member's_sign": {"agree": 2, "disagree": 5}, "on_each_pair's_order": {"agree": 8, "disagree": 9, "too_close_to_tell": 4}}, "r²SCAN+rVV10 against rev-vdW-DF2": {"on_each_member's_sign": {"agree": 5, "disagree": 2}, "on_each_pair's_order": {"agree": 21, "disagree": 0}, "mean_difference": -0.301, "mean_absolute_difference_as_percent_of_the_mean_size": 84.7, "mean_absolute_difference_in_changes_between_members_as_percent_of_their_mean_size": 14.4}, "optB88-vdW against rev-vdW-DF2": {"on_each_member's_sign": {"agree": 6, "disagree": 0, "too_close_to_tell": 1}, "on_each_pair's_order": {"agree": 17, "disagree": 1, "too_close_to_tell": 3}, "mean_difference": -0.0343, "mean_absolute_difference_as_percent_of_the_mean_size": 26.5, "mean_absolute_difference_in_changes_between_members_as_percent_of_their_mean_size": 29.2}, "RPBE against rev-vdW-DF2": {"on_each_member's_sign": {"agree": 4, "disagree": 3}, "on_each_pair's_order": {"agree": 8, "disagree": 9, "too_close_to_tell": 4}, "mean_difference": 2.58, "mean_absolute_difference_as_percent_of_the_mean_size": 725.7, "mean_absolute_difference_in_changes_between_members_as_percent_of_their_mean_size": 109.7}}}]}